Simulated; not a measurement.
{"formula": "Ba3GeO4", "space_group": "Pmn2_1", "property": "dielectric response", "method": {"name": "r²SCAN perturbation theory, at 0 K", "program": "dft", "known_error": "In our tests against measurements, in r²SCAN, electronic permittivities of main-group and closed-shell compounds were typically 4% too high (65 crystals)."}, "notes": ["The indices and the reflectance, at normal incidence, hold well below the gap and above the vibrations, and the polarisability is by Clausius and Mossotti's relation. A single permittivity is a mean over directions, and the single index and the reflectance follow from the mean electronic permittivity. The principal indices are listed lowest first, and the birefringence is their spread.", "Tensors have x along a and y in the plane of a and b, and a Born tensor is that of the atom at its site's listed position, with a row for each direction of the field. An element's sites are numbered in the structure's order.", "The listed frequencies are harmonic, at Γ and transverse, with each degenerate set given once, and a negative one is imaginary. Stability away from Γ wasn't calculated.", "The remaining notes are on the crystal's structure and ground state.", "The gap in r²SCAN is typically 20 to 30% too narrow, by our tests."], "values": {"static_permittivity": null, "electronic_permittivity": 4.15, "ionic_permittivity": null, "refractive_index": 2.04, "principal_refractive_indices": [1.985, 1.986, 2.14], "birefringence": 0.154, "reflectance_below_the_gap": 0.117, "electronic_polarisability_Å3_per_formula_unit": 20.0, "static_permittivity_tensor": null, "electronic_permittivity_tensor": [[4.58, 0, 0], [0, 3.94, 0], [0, 0, 3.94]], "born_charges_e": [{"site": "Ba1", "mean": 2.76, "tensor": [[3.25, 0, 0], [0, 2.52, 0.05], [0, 0.04, 2.52]]}, {"site": "Ba2", "mean": 2.72, "tensor": [[2.32, -0.03, -0.03], [-0.11, 2.92, 0.02], [-0.14, 0, 2.92]]}, {"site": "Ge", "mean": 1.75, "tensor": [[1.65, 0, 0], [0, 1.78, 0.28], [0, 0.3, 1.82]]}, {"site": "O1", "mean": -2.15, "tensor": [[-1.65, 0, 0], [0, -2.98, -0.02], [0, -0.36, -1.8]]}, {"site": "O2", "mean": -2.16, "tensor": [[-1.65, 0, 0], [0, -1.81, -0.31], [0, -0.01, -3.02]]}, {"site": "O3", "mean": -2.83, "tensor": [[-3.12, 0.05, 0.07], [-0.05, -2.68, 0.01], [-0.1, 0.02, -2.68]]}], "infrared_active_frequencies_cm-1": [-42, 51, 53, 56, 67, 78, 81, 88, 89, 91, 116, 117, 119, 119, 136, 136, 161, 165, 167, 171, 172, 174, 182, 190, 190, 220, 243, 292, 358, 363, 365, 575, 584, 634, 635], "permittivity_that_each_adds": null, "other_optical_frequencies_cm-1": [-57, 54, 64, 104, 120, 152, 174, 187, 197, 296], "highest_polar_longitudinal_frequency_cm-1": 661}, "structure": {"cell": {"a": 11.171, "b": 5.403, "c": 5.411}, "sites": [["Ba", "2a", 0, 0.2522, 0], ["Ba", "4b", 0.2497, 0.2504, 0.5035], ["Ge", "2a", 0, 0.7278, 0.5251], ["O", "2a", 0, 0.3963, 0.4919], ["O", "2a", 0, 0.7602, 0.8564], ["O", "4b", 0.2301, 0.2546, 0.0121]], "relaxed_in": "r²SCAN", "starting_structure": "a calculated one from the Alexandria database"}, "ground_state": {"method": "r²SCAN", "program": "dft", "energy_above_hull_meV_per_atom": 127, "magnetic_order": "none"}, "notes_on_the_results": {"notes": ["The static permittivity is too unsure to count as a result. A vibration at Γ is imaginary, at 57i cm⁻¹, so in r²SCAN the crystal would distort, unless zero-point motion or heat holds it. The ions' response holds only at a minimum. Moving the atoms along the vibration at 57i cm⁻¹ would lower the space group to P2_1. From the electrons and the real vibrations alone, the static permittivity would be 25.6 along a, 20.2 along b and 20.5 along c, with a mean of 22.1. That leaves out a polar vibration that came out imaginary or at zero, so a real crystal's value may be far higher for a field along that vibration's dipole.", "The lowest optical vibration's kinetic energy is 66% Ge, 23% O and 11% Ba, and the highest one's 85% O and 15% Ge.", "By site, the lowest vibration's kinetic energy is 66% Ge and 18% O3."]}, "run_times": {"this_property": ["r²SCAN DFPT Γ-point phonons, permittivity and Born charges with their ground state (16 atoms, 48 k-points, further k-points of its own for the field's response): 40 s on 16 vCPUs (AMD EPYC)."]}}